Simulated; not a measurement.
{"material": "amorphous Al₀.₆Si₀.₄O₁.₇ on SiGe", "family": "amorphous insulators on silicon, germanium and other cubic channels", "design": {"channel": "SiGe", "host": "Al", "guest": "Si", "share": 0.4, "nitrogen": 0}, "what": "one periodic stack of amorphous Al₀.₆Si₀.₄O₁.₇ and SiGe(001), with two interfaces", "formula": "Al30Ge44O101Si64", "method": "A stack is periodic, with two abrupt interfaces on SiGe(001), and has no native oxide, interlayer, hydrogen or fixed charge. The insulator has just enough extra anions to take the electrons of the faces' cut bonds. The channel is an unstrained, ordered cell of eight atoms, and not a random alloy. The insulator was melted and quenched between the faces by the learned potential PET-MAD, with every mass set to 25 u, under restraints that keep the channel whole, its back bonds free of anions, the anions apart and the film unpolarised. Then r²SCAN relaxed it for up to about eight steps at one k-point, with the channel's inner planes held, and lined up the two sides by the potentials at their atoms. The insulator's edges are medians over 6 cells of the glass alone, which PET-MAD quenched and r²SCAN relaxed. They are from PBE0 with 1/ε∞ of exact exchange, in one snapshot of PET-MAD's zero-point and 300 K vibrations. The channel's edges are HSE06's at r²SCAN's lattice, with the valence edge raised as spin–orbit coupling raises r²SCAN's. The code is our DFT code, but for the channel's lattice and spin–orbit shift and the glass's ε∞, which are VASP's.", "check_against_measurements": {"summary": "This method failed its check, against internal photoemission from one group on 12 channels and photoemission from seven groups on silicon. Between channels, a change in the insulator's conduction edge over the channel's valence edge was 0.68 eV off (root mean square), where 0.5 was allowed and predicting no change gives 0.70. A change of insulator was 0.69 eV off for electrons, against 0.64, and 0.87 for holes, against 0.92. Without silica, both were about twice as far off as predicting no change. Against internal photoemission, the conduction edges of insulators other than silica lay 0.5 eV too low on silicon, on average, and 0.5 eV too high on germanium. Barriers for holes were 0.7 eV too high on average, and Al₂O₃'s and HfO₂'s on silicon 0.9 to 2.3 eV too high. Nine of the alloy channels weren't compared, SiGe among them. The channel's gap, which the barrier for electrons subtracts, is unchecked, as are the density, the permittivity and the bonds.", "properties": {}}, "caveats": ["The potential feels no long-range field, and it sets where the ions near the interface end up, and so the interface's dipole. Melting eight pairs again in r²SCAN moved their mean barriers by up to 0.7 eV, and the standard errors leave that out.", "A stack has a gap if r²SCAN gives it over 0.3 eV at its one k-point. The others are averaged in, and the mean is unsound if they are the majority.", "By our own rule, a cell is partly crystallised if its cations' strongest Bragg peak is over half a perfect crystal's. Glassy ones have 0.15 to 0.4 of it, and some lie between.", "The hybrid's gaps of these glasses can miss those of real films by about 2 eV either way. Silica's is 9.9 eV against a measured 8.9 (Afanas'ev and Stesmans, 2000)."], "this_stack": {"electron_barrier_ev": 2.569, "hole_barrier_ev": 4.689, "r2scan_gap_at_one_k_point_ev": 0.416}, "mean_of_all_stacks": {"electron_barrier_ev": 3.029, "hole_barrier_ev": 4.23, "percent_with_a_gap": 80.0}, "partly_crystallised": false, "strongest_bragg_peak_of_the_cations": 0.153, "mean_atom_of_the_channel_faces": {"bonds_to_insulator_anions": 1.938, "bonds_to_insulator_cations": 0.062, "bonds_along_the_face": 0.0, "share_with_under_four_bonds": 0.125}, "largest_force_left_ev_angstrom": 0.204, "quench_ps": 13.8, "structure_from_learned_potential": {"lattice_angstrom": [[11.106, 0.0, 0.0], [0.0, 11.106, 0.0], [0.0, 0.0, 32.354]], "sites_fractional": [["Si", 0.9924, 0.98, 0.4281], ["Ge", 0.2588, 0.2645, 0.4228], ["Si", 0.0143, 0.4851, 0.454], ["Ge", 0.2705, 0.765, 0.4273], ["Si", 0.4945, 0.97, 0.4344], ["Ge", 0.7114, 0.1979, 0.432], ["Si", 0.4867, 0.472, 0.4311], ["Ge", 0.783, 0.7806, 0.4264], ["Si", 0.1103, 0.3928, 0.3874], ["Ge", 0.3921, 0.1175, 0.3893], ["Si", 0.1217, 0.8698, 0.3846], ["Ge", 0.3885, 0.6199, 0.3871], ["Si", 0.6232, 0.3636, 0.3889], ["Ge", 0.8821, 0.1266, 0.3881], ["Si", 0.6299, 0.8822, 0.3851], ["Ge", 0.8962, 0.6148, 0.3908], ["Si", 0.0046, 0.2536, 0.3444], ["Ge", 0.2491, 0.0021, 0.3449], ["Si", 0.0017, 0.7448, 0.3429], ["Ge", 0.2487, 0.5038, 0.3443], ["Si", 0.5041, 0.2486, 0.3437], ["Ge", 0.7522, 0.0079, 0.3429], ["Si", 0.5077, 0.7508, 0.344], ["Ge", 0.7487, 0.5017, 0.3469], ["Si", 0.1223, 0.125, 0.3004], ["Ge", 0.3778, 0.375, 0.3004], ["Si", 0.1223, 0.625, 0.3004], ["Ge", 0.3778, 0.875, 0.3004], ["Si", 0.6223, 0.125, 0.3004], ["Ge", 0.8778, 0.375, 0.3004], ["Si", 0.6223, 0.625, 0.3004], ["Ge", 0.8778, 0.875, 0.3004], ["Si", 0.0027, 0.0, 0.2575], ["Ge", 0.2472, 0.25, 0.2575], ["Si", 0.0027, 0.5, 0.2575], ["Ge", 0.2472, 0.75, 0.2575], ["Si", 0.5027, 0.0, 0.2575], ["Ge", 0.7472, 0.25, 0.2575], ["Si", 0.5027, 0.5, 0.2575], ["Ge", 0.7472, 0.75, 0.2575], ["Si", 0.1223, 0.375, 0.2145], ["Ge", 0.3778, 0.125, 0.2145], ["Si", 0.1223, 0.875, 0.2145], ["Ge", 0.3778, 0.625, 0.2145], ["Si", 0.6223, 0.375, 0.2145], ["Ge", 0.8778, 0.125, 0.2145], ["Si", 0.6223, 0.875, 0.2145], ["Ge", 0.8778, 0.625, 0.2145], ["Si", 0.0027, 0.25, 0.1716], ["Ge", 0.2472, 0.0, 0.1716], ["Si", 0.0027, 0.75, 0.1716], ["Ge", 0.2472, 0.5, 0.1716], ["Si", 0.5027, 0.25, 0.1716], ["Ge", 0.7472, 0.0, 0.1716], ["Si", 0.5027, 0.75, 0.1716], ["Ge", 0.7472, 0.5, 0.1716], ["Si", 0.1223, 0.125, 0.1287], ["Ge", 0.3778, 0.375, 0.1287], ["Si", 0.1223, 0.625, 0.1287], ["Ge", 0.3778, 0.875, 0.1287], ["Si", 0.6223, 0.125, 0.1287], ["Ge", 0.8778, 0.375, 0.1287], ["Si", 0.6223, 0.625, 0.1287], ["Ge", 0.8778, 0.875, 0.1287], ["Si", 0.9992, 0.0052, 0.0872], ["Ge", 0.2441, 0.2579, 0.0859], ["Si", 0.0006, 0.5033, 0.0857], ["Ge", 0.2495, 0.7482, 0.085], ["Si", 0.5002, 0.001, 0.087], ["Ge", 0.7457, 0.2509, 0.0843], ["Si", 0.5035, 0.4955, 0.0869], ["Ge", 0.7531, 0.7481, 0.0848], ["Si", 0.1288, 0.3953, 0.0427], ["Ge", 0.3773, 0.1284, 0.0467], ["Si", 0.1186, 0.8803, 0.0464], ["Ge", 0.3903, 0.6252, 0.044], ["Si", 0.6098, 0.3675, 0.0418], ["Ge", 0.8896, 0.1394, 0.0419], ["Si", 0.6233, 0.8807, 0.0456], ["Ge", 0.8953, 0.6353, 0.0385], ["Si", 0.0397, 0.2461, 0.0002], ["Ge", 0.232, 0.0184, 0.0054], ["Si", 0.9814, 0.8146, 0.996], ["Ge", 0.2344, 0.5576, 0.9956], ["Si", 0.4773, 0.2455, 0.9972], ["Ge", 0.753, 0.0041, 0.0024], ["Si", 0.532, 0.7334, 0.0039], ["Ge", 0.7292, 0.5196, 0.0075], ["Si", 0.3231, 0.8047, 0.9484], ["Al", 0.8557, 0.3417, 0.9318], ["O", 0.8906, 0.8502, 0.5486], ["O", 0.5293, 0.04, 0.6253], ["O", 0.6308, 0.6358, 0.9876], ["O", 0.9339, 0.7592, 0.7666], ["O", 0.3166, 0.2663, 0.7522], ["Al", 0.677, 0.2839, 0.7909], ["O", 0.1853, 0.0679, 0.5419], ["O", 0.1419, 0.4831, 0.4776], ["O", 0.8514, 0.4393, 0.8887], ["O", 0.3522, 0.7018, 0.8205], ["Si", 0.2309, 0.9477, 0.5627], ["O", 0.7655, 0.4639, 0.9566], ["O", 0.8518, 0.4093, 0.5302], ["Al", 0.2809, 0.0473, 0.8024], ["Al", 0.6278, 0.5274, 0.8253], ["O", 0.4992, 0.8827, 0.842], ["O", 0.5323, 0.3117, 0.7699], ["Si", 0.1901, 0.269, 0.7223], ["Si", 0.5022, 0.487, 0.6442], ["Al", 0.8741, 0.5619, 0.5261], ["O", 0.07, 0.3001, 0.7465], ["O", 0.4522, 0.5982, 0.6719], ["O", 0.8232, 0.2473, 0.769], ["Al", 0.6169, 0.8957, 0.6205], ["Al", 0.749, 0.7896, 0.5549], ["O", 0.9885, 0.7743, 0.6192], ["O", 0.124, 0.0271, 0.9011], ["O", 0.7343, 0.4136, 0.8178], ["O", 0.3729, 0.5442, 0.7686], ["Al", 0.986, 0.6265, 0.7857], ["Al", 0.3958, 0.9661, 0.6427], ["Al", 0.1092, 0.1384, 0.5021], ["O", 0.8604, 0.1555, 0.8535], ["O", 0.9289, 0.5847, 0.4755], ["O", 0.339, 0.4222, 0.5364], ["O", 0.6016, 0.642, 0.7931], ["Si", 0.2162, 0.9929, 0.7116], ["O", 0.3031, 0.6442, 0.5628], ["Al", 0.3997, 0.3899, 0.7868], ["O", 0.8041, 0.8179, 0.8319], ["O", 0.6962, 0.762, 0.4711], ["O", 0.76, 0.2367, 0.4827], ["O", 0.3926, 0.4756, 0.9063], ["Al", 0.5391, 0.0405, 0.8375], ["Si", 0.8466, 0.8619, 0.7852], ["O", 0.6615, 0.1307, 0.8087], ["O", 0.276, 0.9601, 0.6095], ["O", 0.5372, 0.9916, 0.4817], ["O", 0.2732, 0.9383, 0.8417], ["O", 0.0778, 0.0407, 0.4616], ["O", 0.7304, 0.8818, 0.756], ["Si", 0.0167, 0.9332, 0.9083], ["Al", 0.0207, 0.8958, 0.6572], ["O", 0.4619, 0.7874, 0.9645], ["O", 0.8143, 0.6942, 0.9039], ["Si", 0.8574, 0.7346, 0.6408], ["Si", 0.8866, 0.7405, 0.8637], ["O", 0.0352, 0.8573, 0.9523], ["O", 0.1412, 0.6245, 0.7908], ["O", 0.3505, 0.8907, 0.5375], ["Al", 0.6153, 0.6493, 0.4956], ["O", 0.4228, 0.0993, 0.8823], ["O", 0.8446, 0.3811, 0.6942], ["O", 0.2409, 0.7184, 0.4776], ["O", 0.9265, 0.6157, 0.8381], ["O", 0.9084, 0.9927, 0.7889], ["O", 0.1329, 0.8366, 0.5578], ["O", 0.4815, 0.5144, 0.5955], ["O", 0.4845, 0.8238, 0.6462], ["O", 0.5624, 0.3073, 0.8978], ["O", 0.9466, 0.3551, 0.4566], ["O", 0.004, 0.822, 0.8752], ["Si", 0.2861, 0.3495, 0.6429], ["Al", 0.4662, 0.6829, 0.7738], ["Al", 0.4644, 0.1748, 0.7492], ["O", 0.5447, 0.1536, 0.9665], ["Si", 0.2672, 0.5776, 0.8035], ["O", 0.6894, 0.9532, 0.667], ["O", 0.3689, 0.3878, 0.448], ["O", 0.5531, 0.1425, 0.7091], ["O", 0.9808, 0.2103, 0.5191], ["Al", 0.3291, 0.7331, 0.5208], ["O", 0.1293, 0.8909, 0.6942], ["O", 0.6521, 0.0617, 0.8862], ["O", 0.7444, 0.7759, 0.6122], ["O", 0.2883, 0.9439, 0.9604], ["O", 0.3745, 0.3219, 0.9745], ["O", 0.9997, 0.2504, 0.6524], ["O", 0.2176, 0.3682, 0.6874], ["Al", 0.113, 0.1493, 0.6409], ["Si", 0.7839, 0.4732, 0.657], ["O", 0.0346, 0.0219, 0.629], ["O", 0.4475, 0.7634, 0.7292], ["O", 0.2336, 0.7118, 0.9732], ["O", 0.1908, 0.4774, 0.9525], ["O", 0.8504, 0.8726, 0.0021], ["O", 0.2651, 0.4339, 0.821], ["O", 0.168, 0.1357, 0.6983], ["Al", 0.2937, 0.3778, 0.9317], ["O", 0.7575, 0.1807, 0.6545], ["Al", 0.7576, 0.5521, 0.9102], ["O", 0.8896, 0.8896, 0.4458], ["O", 0.8256, 0.3857, 0.62], ["O", 0.6521, 0.7236, 0.6911], ["Al", 0.9228, 0.3541, 0.7447], ["O", 0.4357, 0.0831, 0.7938], ["O", 0.2442, 0.2222, 0.6248], ["O", 0.882, 0.9946, 0.9124], ["O", 0.4927, 0.4377, 0.8324], ["O", 0.8541, 0.5986, 0.6561], ["O", 0.6187, 0.8853, 0.5627], ["O", 0.3793, 0.8811, 0.4381], ["O", 0.349, 0.9942, 0.6925], ["O", 0.2573, 0.4613, 0.6125], ["O", 0.6413, 0.4763, 0.6593], ["Al", 0.2626, 0.3965, 0.4922], ["Si", 0.8836, 0.3005, 0.4996], ["Si", 0.004, 0.7744, 0.5653], ["Al", 0.1696, 0.3137, 0.8459], ["O", 0.9236, 0.4843, 0.7751], ["Si", 0.8619, 0.2749, 0.6506], ["Si", 0.7973, 0.1024, 0.8939], ["O", 0.4902, 0.7356, 0.5117], ["O", 0.4308, 0.3625, 0.6547], ["O", 0.9792, 0.3153, 0.9625], ["O", 0.1334, 0.1383, 0.9878], ["Si", 0.3669, 0.8316, 0.8522], ["Al", 0.253, 0.1065, 0.8824], ["O", 0.2168, 0.2451, 0.4783], ["Al", 0.7346, 0.8512, 0.7048], ["Si", 0.3434, 0.512, 0.5752], ["O", 0.8808, 0.8259, 0.6799], ["O", 0.2326, 0.2718, 0.8969], ["Si", 0.5076, 0.7273, 0.6854], ["O", 0.0279, 0.3623, 0.8404], ["O", 0.7819, 0.206, 0.9284], ["O", 0.9792, 0.6349, 0.5578], ["Si", 0.5094, 0.4324, 0.8835], ["O", 0.5594, 0.526, 0.4698], ["O", 0.6195, 0.5386, 0.8823], ["O", 0.7293, 0.6392, 0.5361], ["Al", 0.5079, 0.8938, 0.5223], ["Al", 0.6273, 0.1007, 0.6657], ["O", 0.2177, 0.1666, 0.8308], ["Al", 0.5454, 0.1576, 0.9125], ["O", 0.3328, 0.7857, 0.8986], ["Al", 0.8988, 0.4454, 0.8347], ["Al", 0.8292, 0.1167, 0.8029], ["O", 0.2115, 0.9964, 0.7601]]}, "structure_after_r2scan": {"lattice_angstrom": [[11.106, 0.0, 0.0], [0.0, 11.106, 0.0], [0.0, 0.0, 32.354]], "sites_fractional": [["Si", 0.9906, 0.9858, 0.4261], ["Ge", 0.2616, 0.2648, 0.4212], ["Si", 0.0287, 0.4546, 0.4456], ["Ge", 0.2686, 0.7633, 0.4256], ["Si", 0.4862, 0.9751, 0.432], ["Ge", 0.6996, 0.1793, 0.4341], ["Si", 0.4878, 0.4702, 0.4268], ["Ge", 0.765, 0.8077, 0.4271], ["Si", 0.1174, 0.3871, 0.383], ["Ge", 0.3883, 0.1187, 0.3874], ["Si", 0.1197, 0.8694, 0.3852], ["Ge", 0.3884, 0.6218, 0.3861], ["Si", 0.6257, 0.3522, 0.3902], ["Ge", 0.8779, 0.1336, 0.389], ["Si", 0.6207, 0.8927, 0.3821], ["Ge", 0.862, 0.6362, 0.3931], ["Si", 0.001, 0.2497, 0.3433], ["Ge", 0.2464, 0.9995, 0.3441], ["Si", 0.0014, 0.7422, 0.3446], ["Ge", 0.2522, 0.5059, 0.3425], ["Si", 0.5041, 0.2489, 0.3429], ["Ge", 0.7556, 0.0111, 0.3419], ["Si", 0.5071, 0.7511, 0.3429], ["Ge", 0.7419, 0.4929, 0.3477], ["Si", 0.1223, 0.125, 0.3004], ["Ge", 0.3778, 0.375, 0.3004], ["Si", 0.1223, 0.625, 0.3004], ["Ge", 0.3778, 0.875, 0.3004], ["Si", 0.6223, 0.125, 0.3004], ["Ge", 0.8778, 0.375, 0.3004], ["Si", 0.6223, 0.625, 0.3004], ["Ge", 0.8778, 0.875, 0.3004], ["Si", 0.0027, 0.0, 0.2575], ["Ge", 0.2472, 0.25, 0.2575], ["Si", 0.0027, 0.5, 0.2575], ["Ge", 0.2472, 0.75, 0.2575], ["Si", 0.5027, 0.0, 0.2575], ["Ge", 0.7472, 0.25, 0.2575], ["Si", 0.5027, 0.5, 0.2575], ["Ge", 0.7472, 0.75, 0.2575], ["Si", 0.1223, 0.375, 0.2145], ["Ge", 0.3778, 0.125, 0.2145], ["Si", 0.1223, 0.875, 0.2145], ["Ge", 0.3778, 0.625, 0.2145], ["Si", 0.6223, 0.375, 0.2145], ["Ge", 0.8778, 0.125, 0.2145], ["Si", 0.6223, 0.875, 0.2145], ["Ge", 0.8778, 0.625, 0.2145], ["Si", 0.0027, 0.25, 0.1716], ["Ge", 0.2472, 0.0, 0.1716], ["Si", 0.0027, 0.75, 0.1716], ["Ge", 0.2472, 0.5, 0.1716], ["Si", 0.5027, 0.25, 0.1716], ["Ge", 0.7472, 0.0, 0.1716], ["Si", 0.5027, 0.75, 0.1716], ["Ge", 0.7472, 0.5, 0.1716], ["Si", 0.1223, 0.125, 0.1287], ["Ge", 0.3778, 0.375, 0.1287], ["Si", 0.1223, 0.625, 0.1287], ["Ge", 0.3778, 0.875, 0.1287], ["Si", 0.6223, 0.125, 0.1287], ["Ge", 0.8778, 0.375, 0.1287], ["Si", 0.6223, 0.625, 0.1287], ["Ge", 0.8778, 0.875, 0.1287], ["Si", 0.0004, 0.0031, 0.0868], ["Ge", 0.2455, 0.2563, 0.0853], ["Si", 0.0003, 0.5033, 0.0844], ["Ge", 0.2482, 0.7482, 0.0844], ["Si", 0.4983, 0.001, 0.087], ["Ge", 0.7454, 0.2522, 0.0846], ["Si", 0.5033, 0.4942, 0.0861], ["Ge", 0.7544, 0.7463, 0.0844], ["Si", 0.1283, 0.392, 0.0415], ["Ge", 0.3759, 0.1246, 0.0446], ["Si", 0.1158, 0.878, 0.0437], ["Ge", 0.3899, 0.6241, 0.0431], ["Si", 0.6092, 0.3642, 0.0401], ["Ge", 0.8947, 0.1454, 0.0423], ["Si", 0.6137, 0.8718, 0.0457], ["Ge", 0.8921, 0.6333, 0.0355], ["Si", 0.0443, 0.2442, 0.9975], ["Ge", 0.231, 0.014, 0.003], ["Si", 0.9784, 0.8105, 0.9935], ["Ge", 0.2371, 0.5507, 0.9945], ["Si", 0.4812, 0.2379, 0.9954], ["Ge", 0.7646, 0.9908, 0.0157], ["Si", 0.5311, 0.7264, 0.0011], ["Ge", 0.7277, 0.5143, 0.0055], ["Si", 0.3222, 0.7981, 0.9465], ["Al", 0.8528, 0.3303, 0.9301], ["O", 0.8902, 0.8535, 0.5437], ["O", 0.5293, 0.0216, 0.6233], ["O", 0.6307, 0.6307, 0.9842], ["O", 0.9379, 0.7419, 0.7629], ["O", 0.3171, 0.2504, 0.7482], ["Al", 0.677, 0.2673, 0.7877], ["O", 0.1912, 0.0685, 0.5404], ["O", 0.1367, 0.4733, 0.4777], ["O", 0.8492, 0.4248, 0.886], ["O", 0.356, 0.6828, 0.8184], ["Si", 0.2345, 0.9462, 0.5601], ["O", 0.7635, 0.4536, 0.9544], ["O", 0.8655, 0.4167, 0.5192], ["Al", 0.2758, 0.0316, 0.8004], ["Al", 0.6298, 0.5109, 0.822], ["O", 0.4982, 0.8684, 0.8398], ["O", 0.5328, 0.295, 0.7662], ["Si", 0.1916, 0.2525, 0.7179], ["Si", 0.5032, 0.4725, 0.641], ["Al", 0.8819, 0.5663, 0.5108], ["O", 0.0691, 0.2808, 0.7411], ["O", 0.4539, 0.5794, 0.6706], ["O", 0.8218, 0.23, 0.765], ["Al", 0.6176, 0.8786, 0.6163], ["Al", 0.7501, 0.7879, 0.547], ["O", 0.989, 0.7567, 0.6102], ["O", 0.1241, 0.0117, 0.8972], ["O", 0.7359, 0.3971, 0.8142], ["O", 0.3735, 0.5282, 0.7654], ["Al", 0.9883, 0.6091, 0.7829], ["Al", 0.3974, 0.9465, 0.6409], ["Al", 0.1128, 0.1374, 0.5009], ["O", 0.8551, 0.1445, 0.8496], ["O", 0.9296, 0.5675, 0.4528], ["O", 0.3433, 0.424, 0.5338], ["O", 0.6042, 0.6231, 0.789], ["Si", 0.2137, 0.9787, 0.7081], ["O", 0.3012, 0.6426, 0.5623], ["Al", 0.4004, 0.3733, 0.7833], ["O", 0.8049, 0.8007, 0.8276], ["O", 0.6855, 0.7807, 0.4737], ["O", 0.7646, 0.2263, 0.4828], ["O", 0.3908, 0.4638, 0.9016], ["Al", 0.5365, 0.0263, 0.8357], ["Si", 0.8492, 0.8442, 0.7811], ["O", 0.6589, 0.1134, 0.8048], ["O", 0.2781, 0.951, 0.6073], ["O", 0.5285, 0.9927, 0.4795], ["O", 0.2691, 0.9127, 0.8351], ["O", 0.0791, 0.0427, 0.4598], ["O", 0.7362, 0.8616, 0.7505], ["Si", 0.0157, 0.9186, 0.9048], ["Al", 0.0233, 0.8774, 0.6511], ["O", 0.4619, 0.782, 0.9618], ["O", 0.8125, 0.6802, 0.9001], ["Si", 0.8589, 0.7171, 0.6327], ["Si", 0.8864, 0.7252, 0.8603], ["O", 0.0341, 0.8437, 0.9488], ["O", 0.1436, 0.6077, 0.7884], ["O", 0.3514, 0.8877, 0.5347], ["Al", 0.6115, 0.6501, 0.492], ["O", 0.4194, 0.0848, 0.8809], ["O", 0.8468, 0.3668, 0.6898], ["O", 0.2392, 0.713, 0.4758], ["O", 0.9261, 0.5996, 0.8349], ["O", 0.9073, 0.9767, 0.7853], ["O", 0.1354, 0.8377, 0.5524], ["O", 0.4822, 0.511, 0.5933], ["O", 0.4861, 0.8041, 0.6427], ["O", 0.5601, 0.2926, 0.8948], ["O", 0.9558, 0.3292, 0.4512], ["O", 0.0035, 0.807, 0.8716], ["Si", 0.2851, 0.3379, 0.6385], ["Al", 0.4681, 0.6661, 0.7712], ["Al", 0.4643, 0.1564, 0.7473], ["O", 0.5481, 0.1431, 0.965], ["Si", 0.2698, 0.5607, 0.8012], ["O", 0.6929, 0.9327, 0.6626], ["O", 0.3669, 0.3912, 0.4453], ["O", 0.5511, 0.1183, 0.7072], ["O", 0.9862, 0.2091, 0.5194], ["Al", 0.3243, 0.7299, 0.5196], ["O", 0.1249, 0.878, 0.6904], ["O", 0.65, 0.0508, 0.8833], ["O", 0.7459, 0.7607, 0.6046], ["O", 0.2876, 0.9386, 0.9576], ["O", 0.3811, 0.3131, 0.9707], ["O", 0.9984, 0.2281, 0.6489], ["O", 0.219, 0.3534, 0.6834], ["Al", 0.1151, 0.1329, 0.6357], ["Si", 0.7857, 0.4544, 0.6513], ["O", 0.0393, 0.0036, 0.6229], ["O", 0.4532, 0.7476, 0.7265], ["O", 0.2346, 0.7045, 0.971], ["O", 0.1949, 0.4704, 0.9509], ["O", 0.846, 0.8731, 0.9926], ["O", 0.2668, 0.4165, 0.8178], ["O", 0.1737, 0.121, 0.6919], ["Al", 0.2951, 0.3698, 0.9298], ["O", 0.7565, 0.1619, 0.6536], ["Al", 0.756, 0.5389, 0.9077], ["O", 0.8848, 0.8998, 0.4457], ["O", 0.8247, 0.3611, 0.6155], ["O", 0.656, 0.7035, 0.6859], ["Al", 0.9231, 0.3372, 0.7416], ["O", 0.4315, 0.0685, 0.7922], ["O", 0.2397, 0.2144, 0.6186], ["O", 0.8817, 0.981, 0.9071], ["O", 0.4946, 0.4203, 0.8288], ["O", 0.8556, 0.5796, 0.6465], ["O", 0.6181, 0.8771, 0.5586], ["O", 0.3757, 0.8804, 0.4355], ["O", 0.3477, 0.9689, 0.6905], ["O", 0.2577, 0.4542, 0.6098], ["O", 0.6434, 0.4592, 0.6541], ["Al", 0.2647, 0.3942, 0.4907], ["Si", 0.8893, 0.2915, 0.4959], ["Si", 0.0057, 0.7755, 0.5568], ["Al", 0.1701, 0.3, 0.844], ["O", 0.9257, 0.4676, 0.7717], ["Si", 0.8612, 0.255, 0.6482], ["Si", 0.7962, 0.0905, 0.8907], ["O", 0.4844, 0.7289, 0.5092], ["O", 0.431, 0.347, 0.6489], ["O", 0.9792, 0.3082, 0.9596], ["O", 0.1365, 0.1365, 0.9837], ["Si", 0.3662, 0.8154, 0.8497], ["Al", 0.2514, 0.0989, 0.8824], ["O", 0.2208, 0.2429, 0.4763], ["Al", 0.7407, 0.8292, 0.6995], ["Si", 0.3441, 0.5102, 0.5736], ["O", 0.8848, 0.8044, 0.6726], ["O", 0.2313, 0.2622, 0.8954], ["Si", 0.5109, 0.7093, 0.6825], ["O", 0.0288, 0.3476, 0.837], ["O", 0.7839, 0.1919, 0.9261], ["O", 0.9912, 0.6435, 0.5384], ["Si", 0.5085, 0.4177, 0.88], ["O", 0.5646, 0.5287, 0.4641], ["O", 0.6194, 0.5228, 0.8787], ["O", 0.7396, 0.6358, 0.5269], ["Al", 0.5072, 0.8883, 0.5185], ["Al", 0.6275, 0.0793, 0.664], ["O", 0.2179, 0.1518, 0.8299], ["Al", 0.5434, 0.144, 0.9111], ["O", 0.3313, 0.7762, 0.8966], ["Al", 0.8987, 0.4291, 0.8323], ["Al", 0.8265, 0.0995, 0.7996], ["O", 0.2055, 0.9951, 0.7563]]}, "definitions": "The barrier for holes is the channel's valence edge less the insulator's, and that for electrons is the insulator's conduction edge less the channel's. By our own rule, the glass's valence edge passes over one filled level for every 20 anions, which in oxides usually puts it 0.2 to 0.7 eV under the highest, and with nitrogen can put it further. Its conduction edge passes over up to as many empty levels that are spread over fewer than ten atoms.", "run_times": ["r²SCAN and HSE06 on the channel's crystal in our DFT code (8 atoms): 40 s on 16 vCPUs (AMD EPYC).", "melt, quench and vibrations of the glass with PET-MAD, 6 runs (116 atoms): 2,317 to 2,415 s each on 4 vCPUs (AMD EPYC).", "r²SCAN relaxation of the glass in our DFT code, 6 runs (116 atoms): 118 to 211 s each on 16 vCPUs (AMD EPYC, Intel Xeon).", "levels of the glass in our DFT code, once with HSE06 and twice with dielectric-dependent PBE0, 6 runs (116 atoms): 167 to 314 s each on 16 vCPUs (AMD EPYC, Intel Xeon).", "melt and quench of the insulator on the channel with PET-MAD, 10 runs (239 atoms): 990 to 1,347 s each on 16 vCPUs (AMD EPYC).", "r²SCAN relaxation of the stack in our DFT code, 10 runs (239 atoms): 164 to 600 s each on 16 vCPUs (AMD EPYC, Intel Xeon)."]}